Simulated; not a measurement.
{"formula": "SrTaO2N", "space_group": "Ima2", "property": "piezoelectric response", "method": {"name": "r²SCAN, from the Berry phases and stresses of strained cells, the Born charges and the vibrations at Γ, at 0 K", "program": "dft", "known_error": "In our tests of r²SCAN on three crystals like wurtzite, d₃₃ was 2 to 20% from the measured one, and a soft crystal's coefficients, or those whose electrons' and atoms' parts largely cancel, can be much further off."}, "notes": ["The values leave out spin–orbit coupling.", "The remaining notes are on the crystal's structure and ground state.", "The gap in r²SCAN is typically 20 to 30% too narrow, by our tests.", "With spin–orbit coupling a gap in r²SCAN is usually too narrow, so it needn't be nearer the real one than the gap without."], "structure": {"cell": {"a": 5.714, "b": 5.743, "c": 7.978}, "sites": [["Sr", "4b", 0.25, 0.2473, 0], ["Ta", "4b", 0.25, 0.7335, 0.2466], ["O", "4a", 0, 0, 0.2096], ["O", "4b", 0.25, 0.6975, 0.9895], ["N", "4a", 0, 0, 0.7644]], "relaxed_in": "r²SCAN", "starting_structure": "a calculated one from the Alexandria database"}, "values": {"largest_longitudinal_e_C_per_m2": null, "largest_longitudinal_d_pC_per_N": null, "largest_shear_d_pC_per_N": null, "size_of_hydrostatic_d_pC_per_N": null, "largest_longitudinal_g_mV_m_per_N": null, "largest_thickness_coupling_k2_percent": null, "largest_shear_thickness_coupling_k2_percent": null, "largest_clamped_film_e31f_C_per_m2": null, "largest_harvesting_figure_GPa": null, "e_C_per_m2": null, "d_pC_per_N": null}, "ground_state": {"method": "r²SCAN", "program": "dft", "energy_above_hull_meV_per_atom": 0, "magnetic_order": "none"}, "notes_on_the_results": {"notes": ["No reliable coefficients were found. A vibration at Γ is imaginary, at 125i cm⁻¹, so in r²SCAN the crystal would distort, unless zero-point motion or heat holds it. The response to a strain is given only at a minimum. That vibration's kinetic energy is 58% O, 21% N and 21% Ta. Moving the atoms along the vibration at 125i cm⁻¹ would lower the space group to Cc."]}, "run_times": {"this_property": ["r²SCAN DFPT Γ-point phonons, permittivity and Born charges with their ground state (10 atoms, 192 k-points, 9×9×9 k-mesh for the density and further k-points of its own for the field's response): 76 s on 16 vCPUs (Intel Xeon)."]}}